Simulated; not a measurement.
{"formula": "Y3RuSn2", "space_group": "Pnma", "property": "relaxed structure and formation energy", "method": {"name": "r²SCAN", "program": "dft", "known_error": "On alloys and other crystals with few anions or none in our tests, it missed measured formation enthalpies by 0.05 eV per atom and volumes by 1.5% on average. Its competing phases and elements may have used any of our builds. Put on one zero, their energies agreed within 0.13 meV per atom in nine of ten, but about one magnetic run in fifty ended in another state."}, "notes": ["A learned potential took the relaxation's first steps, and DFT finished it. No distortion of lower symmetry was looked for, except any that an order of spins or orbitals brings, so the crystal may be unstable against one.", "The values with spin–orbit coupling rest on a further run, with no atom moved. All the others leave it out.", "The hull is built from a list of measured and predicted phases of these elements, in the same method. Most of those were relaxed by a learned potential and then loosely by DFT, which in a few left the potential's cell as it was.", "In our tests the cohesive energies of 22 transition metals missed by 0.4 eV per atom on average, and a compound carries its elements' errors in proportion.", "The states at the Fermi level are averaged over about 0.1 eV.", "A label such as Y1 counts that element's sites, in the structure's order.", "The formation energy is relative to hcp Y (ferromagnetic in r²SCAN, unlike the real metal; the moments lower that metal by about 40 meV per Y atom), hcp Ru and grey Sn.", "Our list of phases has no other structure of this formula, so none was compared.", "r²SCAN puts grey tin, the reference for Sn, about 0.1 eV per atom too far below white tin, the metal (against the real difference in Mehl et al., arXiv:2010.07168). So a metal's formation energy can be about 0.1 eV too high for each Sn atom, as our fit to measured intermetallics also finds, with a wide scatter. That changes its energy above the hull only where elemental Sn is a competing phase."], "structure": {"cell": {"a": 12.387, "b": 4.357, "c": 11.61}, "sites": [["Y", "4c", 0.0547, 0.25, 0.1307], ["Y", "4c", 0.2423, 0.25, 0.7888], ["Y", "4c", 0.3791, 0.25, 0.0464], ["Ru", "4c", 0.1278, 0.25, 0.3682], ["Sn", "4c", 0.0018, 0.25, 0.6906], ["Sn", "4c", 0.3118, 0.25, 0.4948]], "relaxed_in": "r²SCAN", "before_relaxation": {"source": "a calculated one from the Alexandria database", "space_group": "Pnma", "cell": {"a": 12.432, "b": 4.375, "c": 11.573}, "sites": [["Y", "4c", 0.0546, 0.25, 0.128], ["Y", "4c", 0.2429, 0.25, 0.7873], ["Y", "4c", 0.3796, 0.25, 0.0471], ["Ru", "4c", 0.1257, 0.25, 0.3677], ["Sn", "4c", 0.0028, 0.25, 0.6931], ["Sn", "4c", 0.3109, 0.25, 0.495]]}}, "values": {"formation_energy_eV_per_atom": -0.712, "energy_above_hull_meV_per_atom": 34, "cohesive_energy_eV_per_atom": 4.91, "band_gap_eV": 0.0, "states_at_fermi_level_per_eV_per_atom": 0.64, "unenhanced_sommerfeld_coefficient_mJ_per_K2_per_mol_of_atoms": 1.5, "density_g_per_cm3": 6.42, "volume_Å3_per_atom": 26.11, "magnetic_order": "none", "formation_energy_with_spin_orbit_eV_per_atom": -0.714, "band_gap_with_spin_orbit_eV": 0.0, "states_at_fermi_level_with_spin_orbit_per_eV_per_atom": 0.64, "dimensions_of_bonding": 3, "is_polar": false, "nearest_neighbours_Å": {"Ru–Sn": 2.71, "Y–Ru": 2.86}, "neighbours": {"Y1": "1 Ru at 2.90 Å and 5 Sn (2 at 3.09, 2 at 3.16 and 1 at 3.34 Å)", "Y2": "2 Ru at 2.86 Å (99° apart), 5 Sn at 3.19 to 3.52 Å and 5 Y (1 at 3.44, 2 at 3.80 and 2 at 3.86 Å)", "Y3": "3 Ru (2 at 3.01 and 1 at 3.24 Å), 5 Sn (2 at 3.12, 1 at 3.14 and 2 at 3.27 Å) and 5 Y (1 at 3.44 and 4 at 3.86 Å)", "Ru": "3 Sn (1 at 2.71 and 2 at 2.79 Å) and 6 Y at 2.86 to 3.24 Å", "Sn1": "2 Ru at 2.79 Å (103° apart) and 7 Y at 3.09 to 3.22 Å", "Sn2": "1 Ru at 2.71 Å and 8 Y at 3.16 to 3.52 Å"}, "lowest_mixture_of_other_formulas": [{"formula": "Y5Sn4", "space_group": "Pnma", "share_of_atoms": 0.75, "formation_energy_eV_per_atom": -0.891, "structure_is_from": "the Materials Project"}, {"formula": "YRu2", "space_group": "P6_3/mmc", "share_of_atoms": 0.25, "formation_energy_eV_per_atom": -0.314, "structure_is_from": "the Materials Project"}], "energy_above_that_mixture_meV_per_atom": 34}, "notes_on_the_results": {"notes": ["No lower state came from starting with parallel or opposed spins."]}, "run_times": {"relaxation_and_ground_state": ["The learned potential PET-MAD, first guess at the structure, which DFT may not use (24 atoms): 13 s on 4 vCPUs (AMD EPYC).", "r²SCAN single point (24 atoms, 20 k-points, spin-polarised): 1.7 min on 4 vCPUs (Intel Xeon).", "r²SCAN single point, 10 runs: from 14 s (24 atoms, 72 k-points, light settings) to 2.1 min (48 atoms, 36 k-points, spin-polarised, light settings) on 16 vCPUs (Intel Xeon), summing to 8.6 min.", "r²SCAN relaxation (24 atoms, 72 k-points, 7 steps): 40 s on 16 vCPUs (Intel Xeon).", "r²SCAN single point with band energies (24 atoms, 84 k-points, bands at 94 k-points): 47 s on 16 vCPUs (Intel Xeon).", "r²SCAN single point with density of states (24 atoms, 32 k-points, 256-point k-mesh for the density of states): 36 s on 16 vCPUs (Intel Xeon).", "r²SCAN+SOC single point with density of states (24 atoms, 32 k-points, 256-point k-mesh for the density of states): 87 s on 16 vCPUs (Intel Xeon).", "Together these used 3.4 vCPU-hours."]}}